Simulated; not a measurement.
{"formula": "In6MoO12", "space_group": "R-3", "property": "elastic stiffness", "method": {"name": "r²SCAN, from the stresses under strains of about 1% with the atoms relaxed, at 0 K", "program": "dft", "known_error": "In our tests of r²SCAN on semiconductors and insulators without moments, the bulk modulus was typically 6% from the measured one (167 crystals), and the shear modulus 4%, mostly too high (57)."}, "notes": ["The constants are the independent ones, in Voigt's notation, with x along a and y in the plane of a and b.", "The first three moduli are a polycrystal's, as Hill's means of Reuss's and Voigt's bounds, and they give the sound speeds and the Debye temperature. The hydrostatic bulk modulus is a single crystal's, in the limit of zero pressure. The minimum conductivity is Cahill's estimate of what vibrations alone would carry in the same solid fully disordered, at high temperature, and isn't the crystal's.", "An elastically stable crystal can still have unstable vibrations.", "The remaining notes are on the crystal's structure and ground state.", "The gap in r²SCAN is typically 20 to 30% too narrow, by our tests."], "values": {"bulk_modulus_GPa": 172, "shear_modulus_GPa": 67.6, "young_modulus_GPa": 179, "poisson_ratio": 0.33, "elastically_stable": true, "elastic_constants_GPa": {"C11": 248, "C12": 132, "C13": 126, "C33": 289, "C44": 79.6, "C14": -15.0, "C15": 7.9}, "density_g_per_cm3": 6.94, "hydrostatic_bulk_modulus_GPa": 172, "bulk_modulus_bounds_GPa": [172, 172], "shear_modulus_bounds_GPa": [65.1, 70.1], "universal_anisotropy_index": 0.39, "bulk_over_shear_modulus": 2.55, "young_moduli_along_x_y_z_GPa": [155, 155, 205], "linear_compressibilities_along_x_y_z_per_TPa": [2.09, 2.09, 1.64], "longitudinal_sound_speed_km_per_s": 6.14, "transverse_sound_speed_km_per_s": 3.12, "mean_sound_speed_km_per_s": 3.5, "debye_temperature_K": 451, "minimum_lattice_thermal_conductivity_W_per_m_K": 1.3}, "structure": {"cell": {"a": 9.508, "c": 8.951}, "sites": [["In", "18f", 0.0336, 0.2497, 0.6445], ["Mo", "3a", 0, 0, 0], ["O", "18f", 0.0172, 0.1768, 0.8814], ["O", "18f", 0.0195, 0.2187, 0.3946]], "relaxed_in": "r²SCAN", "starting_structure": "a calculated one from the Alexandria database"}, "ground_state": {"method": "r²SCAN", "program": "dft", "energy_above_hull_meV_per_atom": 32, "magnetic_order": "none"}, "run_times": {"this_property": ["r²SCAN relaxation in a fixed cell for the elastic constants, 5 runs (19 atoms, 100 k-points): from 4 s (1 step) to 21 s (5 steps) on 16 vCPUs (AMD EPYC), summing to 78 s."]}}